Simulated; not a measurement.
{"formula": "Pd2Au2Sn", "space_group": "Imma", "property": "plasma frequency and Fermi velocity", "method": {"name": "r²SCAN", "program": "The DFT code and BoltzTraP2 26.3.1", "known_error": "In our tests on 28 metals, its plasma frequencies missed the measured ones by 13% in the median and were mostly too high, most of all in the magnets Fe and FeSn, at 1.7 and 2.6 times the measured."}, "notes": ["BoltzTraP2 interpolated the bands from 1331 irreducible k-points. The sums over the Fermi surface are at 300 K, without spin–orbit coupling. The plasma frequency is Drude's, unscreened. All electrons are taken to have one mean free path λ, which isn't calculated. Correlations that make electrons heavier are left out."], "structure": {"cell": {"a": 4.572, "b": 5.783, "c": 13.331}, "sites": [["Pd", "8h", 0, 0.0021, 0.1856], ["Au", "4e", 0, 0.25, -0.0003], ["Au", "4e", 0, 0.25, 0.6255], ["Sn", "4e", 0, 0.25, 0.3692]], "relaxed_in": "r²SCAN", "starting_structure": "a calculated one from the Alexandria database"}, "values": {"plasma_frequency_eV": 6.01, "rms_fermi_velocity_1e5_m_per_s": 7.79, "resistivity_times_mean_free_path_1e-16_ohm_m2": 11.3, "lowest_plasma_frequency_eV": 5.31, "highest_plasma_frequency_eV": 6.81, "resistivity_times_mean_free_path_along_best_axis_1e-16_ohm_m2": 9.37, "resistivity_times_mean_free_path_along_worst_axis_1e-16_ohm_m2": 13.9}, "ground_state": {"method": "r²SCAN", "program": "dft", "energy_above_hull_meV_per_atom": 66, "magnetic_order": "none"}, "notes_on_the_results": {"notes": ["The plasma frequency is 6.81 eV along a, 5.81 along c and 5.31 along b, with a root mean square of 6.01. On their own k-mesh, these sums have 0.40 states per eV and atom at the Fermi level.", "The resistivity times λ is 9.37 × 10⁻¹⁶ Ω m² along a, 11.7 along c and 13.9 along b, with a harmonic mean of 11.3."]}, "run_times": {"this_property": ["r²SCAN single point with band energies (10 atoms, 240 k-points, bands at 79 k-points): 30 s on 4 vCPUs (Intel Xeon).", "r²SCAN single point with band energies, 7 runs (10 atoms, 240 k-points): from 14 s (bands at 192 k-points) to 22 s (bands at 320 k-points) on 16 vCPUs, summing to 2.3 min.", "BoltzTraP2, band interpolation and Boltzmann transport, 4 runs (10 atoms, 6 bands): from 7 s (79 irreducible k-points) to 15 s (1,331 irreducible k-points) on 4 vCPUs (Intel Xeon), summing to 45 s.", "Together these used 42 vCPU-minutes."]}}